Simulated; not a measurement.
{"formula": "Mg2SbN3", "space_group": "Cmc2_1", "property": "relaxed structure and formation energy", "method": {"name": "r²SCAN", "program": "dft", "known_error": "On compounds other than oxides and halides in our tests, it missed measured formation enthalpies by 0.06 eV per atom and volumes by 1.6% on average. Its competing phases and elements may have used any of our builds. Put on one zero, their energies agreed within 0.13 meV per atom in nine of ten, but about one magnetic run in fifty ended in another state."}, "notes": ["A learned potential took the relaxation's first steps, and DFT finished it. No distortion of lower symmetry was looked for, except any that an order of spins or orbitals brings, so the crystal may be unstable against one.", "The values with spin–orbit coupling rest on a further run, with no atom moved. All the others leave it out.", "The hull is built from a list of measured and predicted phases of these elements, in the same method. Most of those were relaxed by a learned potential and then loosely by DFT, which in a few left the potential's cell as it was.", "A label such as N1 counts that element's sites, in the structure's order.", "The formation energy is relative to hcp Mg, rhombohedral Sb and N₂ molecules.", "The relaxed crystal is itself among the listed phases, one from the Materials Project.", "The gap in r²SCAN is typically 20 to 30% too narrow, by our tests."], "structure": {"cell": {"a": 10.257, "b": 5.897, "c": 5.357}, "sites": [["Mg", "8b", 0.1703, 0.1622, 0], ["Sb", "4a", 0, 0.3244, 0.4942], ["N", "4a", 0, 0.347, 0.8752], ["N", "8b", 0.1606, 0.1745, 0.3893]], "relaxed_in": "r²SCAN", "before_relaxation": {"source": "a calculated one from the Materials Project", "space_group": "Cmc2_1", "cell": {"a": 10.27, "b": 5.903, "c": 5.363}, "sites": [["Mg", "8b", 0.1703, 0.1621, 0], ["Sb", "4a", 0, 0.3245, 0.4938], ["N", "4a", 0, 0.3464, 0.8752], ["N", "8b", 0.1607, 0.1746, 0.3887]]}}, "values": {"formation_energy_eV_per_atom": -0.531, "energy_above_hull_meV_per_atom": 0, "cohesive_energy_eV_per_atom": 3.92, "band_gap_eV": 1.98, "gap_is_direct": true, "least_direct_gap_eV": 1.98, "density_g_per_cm3": 4.35, "volume_Å3_per_atom": 13.5, "magnetic_order": "none", "formation_energy_with_spin_orbit_eV_per_atom": -0.526, "band_gap_with_spin_orbit_eV": 1.98, "least_direct_gap_with_spin_orbit_eV": 1.98, "dimensions_of_bonding": 3, "is_polar": true, "nearest_neighbours_Å": {"Sb–N": 1.95, "Mg–N": 2.07}, "neighbours": {"Mg": "4 N (2 at 2.07, 1 at 2.09 and 1 at 2.16 Å) [MgN₄ tetrahedron, angles 105 to 114°]", "Sb": "4 N (2 at 1.95, 1 at 2.04 and 1 at 2.05 Å) [SbN₄ tetrahedron, angles 104 to 115°]", "N1": "2 Sb at 2.04 and 2.05 Å and 2 Mg at 2.16 Å", "N2": "1 Sb at 1.95 Å and 3 Mg (2 at 2.07 and 1 at 2.09 Å)"}, "shortest_distances_of_other_pairs_Å": {"Mg–Mg": 3.29, "Mg–Sb": 3.31, "Sb–Sb": 3.39}, "lowest_mixture_of_other_formulas": [{"formula": "Mg3N2", "space_group": "Ia-3", "share_of_atoms": 0.556, "formation_energy_eV_per_atom": -0.922, "structure_is_from": "the Materials Project"}, {"formula": "N2", "space_group": "Pa-3", "share_of_atoms": 0.278, "formation_energy_eV_per_atom": -0.016, "structure_is_from": "the Materials Project"}, {"formula": "Sb", "share_of_atoms": 0.167}], "energy_above_that_mixture_meV_per_atom": -14}, "notes_on_the_results": {"notes": ["Through its 4 N, Mg shares corners with 7 Mg (Mg–N–Mg 104 to 109°) and 5 Sb. Through its 4 N, Sb shares corners with 10 Mg and 2 Sb (Sb–N–Sb 112°).", "An estimate puts this formula's other structure higher. It rests on a stored DFT result in the DFT code's r²SCAN+rVV10, shifted by a fit to the scale of the DFT code's r²SCAN. Only the shift depends on a structure that a learned potential relaxed. The nearest is in space group C2/m, and is estimated to lie about 10 meV per atom higher.", "No moments survive from a start with parallel spins.", "The band gap is direct, at Γ."]}, "run_times": {"relaxation_and_ground_state": ["The learned potential PET-MAD, first guess at the structure, which DFT may not use (12 atoms): 18 s on 4 vCPUs (AMD EPYC).", "r²SCAN single point, 3 runs (12 atoms): from 4 s (36 k-points) to 17 s (240 k-points) on 4 vCPUs, summing to 32 s.", "r²SCAN relaxation (12 atoms, 72 k-points, 5 steps): 10 s on 4 vCPUs (Intel Xeon 6975P-C).", "r²SCAN single point with band energies, 3 runs (12 atoms, 72 k-points): from 8 s (bands at 5 k-points) to 25 s (bands at 84 k-points) on 4 vCPUs (Intel Xeon), summing to 45 s.", "r²SCAN+SOC single point with band energies (12 atoms, 36 k-points, bands at 8 k-points): 10 s on 16 vCPUs (AMD EPYC).", "Together these used 9.7 vCPU-minutes."]}}